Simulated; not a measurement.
{"formula": "YVO4", "space_group": "I4_1/amd", "property": "point defect", "of": {"defect": "Si on V's site"}, "method": {"name": "r²SCAN supercell at one k-point, searched from several starting structures in PBEsol, relaxed in VASP, given its energies by single points in our DFT code, corrected for its size, and set against HSE06's band edges, with VASP's changes of energy in a larger supercell of 96 atoms", "program": "VASP 6.6.1 for the supercells' structures, with our DFT code for their energies, our DFT code for the band edges and the permittivity, and pydefect 0.10.1 for the correction", "known_error": "Twenty-four acceptors' levels were 0.26 eV from measured ones on average, and mostly too deep, and localised holes were up to 0.8 eV too deep; formation energies were 0.5 eV off for Schottky and Frenkel pairs, nearly all in halides, and a like calculation of neutral oxygen vacancies was 0.8 eV off; those tests had no larger supercell, with which 21 acceptors' error fell from 0.22 to 0.16 eV. All those tests but the oxygen vacancies' had VASP's energies for the supercells, and not our DFT code's. The cells weren't relaxed again in our DFT code, which would usually change the energies only slightly. A capture's relaxation and emission peak are more sensitive to that."}, "notes": ["Charges from +1 to −1 were calculated, in a supercell of 48 atoms whose images lie 9.5 Å apart. There, at one mean-value k-point, away from Γ, VASP relaxed nine defect structures with PBEsol, and then, with r²SCAN, the best at each charge that the defect held. A relaxation stops, often at its first step in the second functional, once it is predicted to gain under 4 meV more in the first or 8 meV in the second, and that gain is counted. One that runs out of steps may have up to 50 meV left. The size correction (after Kumagai and Oba) uses a static permittivity of 9.3 to 14.9 by axis.", "Only the nearest neighbours are listed, so longer bonds may be left out. In such a compound of V, HSE06's gap may be too wide as well as too narrow, and the levels' depths err with it. The edges' error also passes into the formation energies of charged states, and of those with a shallow or localised carrier.", "The remaining notes are on the crystal's structure and ground state.", "In our tests on thirteen oxides of pentavalent V, the gap in r²SCAN was from 13% narrower than the measured one to 30% wider, and more often wider."], "caution": "Some of these results are doubtful; see the notes after them.", "structure": {"origin_choice": 2, "cell": {"a": 7.129, "c": 6.284}, "sites": [["Y", "4a", 0, 0.75, 0.125], ["V", "4b", 0, 0.25, 0.375], ["O", "16h", 0, 0.066, 0.2014]], "relaxed_in": "r²SCAN", "starting_structure": "a measured one from the Crystallography Open Database"}, "values": {"host_band_gap_eV": 4.49, "stable_charges": [0, -1], "further_charges_may_be_stable": true, "transition_levels": [{"charges": "0/-1", "above_valence_band_eV": 1.56, "below_conduction_band_eV": 2.93, "kind": "hole localised at the defect"}], "formation_energy_with_fermi_level_at_valence_band_top_eV": {"0": 1.44, "-1": 3.0}, "formation_energy_with_fermi_level_in_mid_gap_eV": 0.75, "growth_for_these_energies": {"favours_the_defect": "most", "chemical_potentials_from_elements_at_0_K_eV": {"Si": -6.86, "V": -6.8}, "in_equilibrium_with": ["O₂ gas at 1000 K and 1 bar", "solid Y₂Si₂O₇ from the Materials Project"]}, "unpaired_electrons": {"0": 1, "-1": 0}}, "ground_state": {"method": "r²SCAN", "program": "our DFT code", "energy_above_hull_meV_per_atom": 0, "magnetic_order": "none"}, "notes_on_the_results": {"notes": ["Aligned by the mean electrostatic potential, HSE06's valence-band top lies 0.69 eV below r²SCAN's, and its conduction-band bottom 0.50 eV above r²SCAN's, whose gap is 3.30 eV with the supercell's settings. Unless it is said below, a deep level stays put while those edges move, so its depth changes by that edge's shift.", "The formation energies and levels are from single points in our DFT code with r²SCAN, at the same k-point, on the structures that VASP relaxed: the perfect cell's and the defect's at charges of +1, 0 and −1, and also as the trapped hole distorts it. The elements' energies are our DFT code's too, as the chemical potentials are. The structures, the spins, the orbitals that decide which states count, the changes in the larger supercell and the relaxation that follows a capture are VASP's. So are r²SCAN's own gap and band edges above, and the energy by which the perfect crystal traps a carrier, which therefore compares only roughly with the energies here.", "With r²SCAN, VASP also relaxed the states that are stable or nearly so in a larger supercell, of 96 atoms whose images lie 11.9 Å apart, and corrected them likewise. That changed their energies by +0.04 eV at 0 with the hole trapped and +0.09 eV at −1. The results include those changes, while the structures, the relaxation that follows a capture and any other state's energy are the first cell's. Counting from the valence-band top, the first cell alone gave (0/−1) at 1.51 eV.", "At the level (0/−1) the hole is localised on a single O (one with 1 Si and 2 Y neighbours). Its energy is taken from the orbital that it empties, in the distorted cell with that orbital filled, since r²SCAN would spread it out, and moves with the valence-band top from r²SCAN to HSE06. It isn't known whether the defect can turn positive, since no starting structure put a second hole into the first one's distortion.", "At a charge of −1, it has 4 O at 1.65 Å, where V had 4 O at 1.71 Å. At a charge of 0 the defect has the localised hole. 70% of its orbital is on one O, with 17% in all on two more O nearby. The first O's bond to Si, of 1.65 Å, lengthens by 0.04 Å, and its 2 bonds to Y, of 2.26 to 2.38 Å, lengthen by 0.19 Å.", "No figures are given for its capture of an electron at a charge of 0, since the larger supercell changed the energies of the two charges, but the atoms' relaxation between them was calculated only in the smaller one.", "These further numbers aren't settled. A state at a charge of +1 isn't counted, since this method can't put a further, loosely held hole on the same footing as the trapped first one. If it is counted, then by r²SCAN's own states, at +1, 0 and −1, without the trapped one, (+1/0) lies 0.30 eV above the valence-band top.", "Whether the perfect crystal traps a hole as deeply isn't known.", "O₂ is taken as no richer than at 1000 K and 1 bar, and all else is at 0 K. With the Fermi level less than 1.49 eV below the conduction-band bottom its energy is below zero, so it would form until it had pushed the Fermi level back.", "The remaining notes are on the crystal's structure and ground state.", "Only estimates put some other structures of this formula higher, so one may still be lower. They rest on stored DFT results in our DFT code's r²SCAN and our DFT code's r²SCAN+rVV10, shifted by a fit to the scale of our DFT code's r²SCAN. Only the shift depends on structures that a learned potential relaxed."]}, "run_times": {"this_property": ["Our DFT code, r²SCAN single point, 6 runs: from 3 s (12 atoms, 4×4×4 k-mesh) to 31 s (48 atoms, 1 k-point) on 4 vCPUs, summing to 1.8 min.", "Our DFT code, HSE06 single point with band energies (12 atoms, 32 k-points, bands at 1 k-point): 10 s on 16 vCPUs (AMD EPYC 9R45).", "Our DFT code, r²SCAN single point with band energies, 2 runs (12 atoms, 5×5×5 k-mesh): 7 s (bands at 4 k-points) and 15 s (bands at 14 k-points) on 4 vCPUs (Intel Xeon).", "Our DFT code, r²SCAN DFPT Γ-point phonons, permittivity and Born charges with their ground state (12 atoms, 4×4×4 k-mesh, further k-points of its own for the field's response): 44 s on 4 vCPUs (Intel Xeon).", "pydefect, finite-size charge corrections, 19 runs: 2 to 3 s each on 4 vCPUs, summing to 47 s.", "Its runs, timed or not, include those on the perfect crystal, and any on an element, but not those behind its hull of competing phases."]}}